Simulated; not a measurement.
{"formula": "Cs2NaGeCl5", "space_group": "Cmc2_1", "property": "orbital make-up of the electronic states", "method": {"name": "r²SCAN+rVV10, with Löwdin's projections of the states", "program": "our DFT code", "known_error": "In our tests on 61 crystals, our DFT code and VASP agreed within 0.05 eV on a centre and 1 point on a share nine times in ten, but another choice of orbitals often changes a share by 10 to 60% of itself, and typically moves a centre by 0.1 eV, or by 0.3 for an early metal's d and 0.7 for a metal's p."}, "notes": ["Our DFT code projects the states on free atoms' orbitals, made orthogonal by Löwdin's method, and our own script averages over energy, so counts and shares are approximate.", "A shell's centre is the mean energy of the middle 80% of its filled states, over all its element's atoms, and its marks are the means around their 10% and 90% points. Its count includes its share of the bonds, so a formally empty shell has one too.", "Energies are from the valence-band top, and states are counted down to −17 eV. A shell may have gaps between its marks, so its centre is a mean and needn't be a level. Weight in a distant band can pull a mark far out, and the centre too.", "The shares of the highest filled and the lowest empty state are means over any states that are degenerate with them. Those within 0.3 eV can differ, since a flatter band nearby can outweigh that state.", "The rest of the states lies in shells that aren't named, such as most elements' outer s, or in no orbital, as between the atoms. Most metals' empty p shells aren't projected on, so their neighbours' counts and shares take in part of that weight.", "The empty d shell of Cs isn't projected on, so the other atoms' shares take in part of that weight.", "These states are calculated without spin–orbit coupling, which would split Cs 5p.", "The remaining notes are on the crystal's structure and ground state.", "The gap of a halide in r²SCAN+rVV10 is typically 25 to 35% too narrow, by our tests."], "structure": {"cell": {"a": 5.147, "b": 17.669, "c": 12.338}, "sites": [["Cs", "4a", 0, 0.1268, 0], ["Cs", "4a", 0, 0.1164, 0.3638], ["Na", "4a", 0, 0.2123, 0.711], ["Ge", "4a", 0, 0.4386, 0.1391], ["Cl", "4a", 0, 0.0585, 0.6572], ["Cl", "4a", 0, 0.3192, 0.0485], ["Cl", "4a", 0, 0.3087, 0.3247], ["Cl", "4a", 0, 0.36, 0.6863], ["Cl", "4a", 0, 0.498, 0.9661]], "relaxed_in": "r²SCAN+rVV10", "starting_structure": "a calculated one from the Alexandria database"}, "values": {"filled_shells": {"Cs 5p": {"electrons_per_atom": 6.0, "centre_eV": -7.31, "lower_mark_eV": -7.5, "upper_mark_eV": -7.0}, "Ge 4s": {"electrons_per_atom": 1.9, "centre_eV": -6.03, "lower_mark_eV": -10.8, "upper_mark_eV": -0.7}, "Ge 4p": {"electrons_per_atom": 1.6, "centre_eV": null, "lower_mark_eV": null, "upper_mark_eV": -1.4}, "Cl 3p": {"electrons_per_atom": 5.6, "centre_eV": -2.43, "lower_mark_eV": -4.4, "upper_mark_eV": -1.4}}, "shares_within_0.3_eV_of_the_valence_band_top_percent": {"Cl 3p": 55, "Ge 4s": 32, "Ge 4p": 11, "the rest": 2}, "shares_within_0.3_eV_of_the_conduction_band_bottom_percent": {"Ge 4p": 77, "Cl 3p": 7, "the rest": 16}, "shares_of_the_highest_filled_state_percent": {"Cl 3p": 56, "Ge 4s": 34, "Ge 4p": 8, "the rest": 1}, "shares_of_the_lowest_empty_state_percent": {"Ge 4p": 78, "Cl 3p": 5, "the rest": 17}}, "ground_state": {"method": "r²SCAN+rVV10", "program": "our DFT code", "energy_above_hull_meV_per_atom": 67, "magnetic_order": "none"}, "notes_on_the_results": {"notes": ["Part of Ge 4p lies far down, among the s bands, which pull its lower mark down to −15.4 eV, and can pull its centre too, which comes out at −5.31 eV, so neither is given as a value.", "The highest energy at which Cs 5p holds most of the states is −7.08 eV, with no empty range between that and the next filled states."]}, "run_times": {"this_property": ["Our DFT code, r²SCAN+rVV10 single point with density of states (18 atoms, 75 k-points, 605-point k-mesh for the density of states): 82 s on 16 vCPUs (Intel Xeon)."]}}